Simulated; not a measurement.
{"formula": "Cs3Ag2PbCl9", "space_group": "P-3m1", "property": "band gap", "method": {"name": "HSE06, without phonons or spin–orbit coupling", "program": "dft", "known_error": "In our tests HSE06 left no gap in two magnets that are measured to have one of about 1 eV or more."}, "notes": ["The calculation keeps the crystal's symmetry, so it could miss a gap that needs orbitals or charges to order, or atoms to pair.", "The remaining notes are on the crystal's structure and ground state.", "Without a U, r²SCAN+rVV10 can turn an insulating oxide or halide with moments into a metal.", "r²SCAN+rVV10 can give a metal moments that are too large, or that the real one lacks, and can choose the wrong order."], "caution": "The crystal's structure or ground state is in some doubt; see the notes after the results.", "values": {"band_gap_eV": 0.0, "sizes_of_the_largest_moments_within_atomic_spheres_μB": {"Ag": 0.22, "Cl": 0.13}}, "structure": {"cell": {"a": 7.405, "c": 9.106}, "sites": [["Cs", "1a", 0, 0, 0], ["Cs", "2d", "1/3", "2/3", 0.3209], ["Ag", "2d", "1/3", "2/3", 0.8436], ["Pb", "1b", 0, 0, 0.5], ["Cl", "3e", 0.5, 0, 0], ["Cl", "6i", 0.1717, 0.8283, 0.6702]], "relaxed_in": "r²SCAN+rVV10", "starting_structure": "a calculated one from the Alexandria database"}, "ground_state": {"method": "r²SCAN+rVV10", "program": "dft", "energy_above_hull_meV_per_atom": 13, "band_gap_eV": 0.0, "band_gap_with_spin_orbit_eV": 0.0, "magnetic_order": "antiferromagnetic", "kind_of_order_is_decided_in_this_method": false}, "notes_on_the_results": {"notes": ["The remaining notes are on the crystal's structure and ground state.", "The magnetic order is undecided, since the lowest states are too close to rank with confidence.", "The ground state's Fermi level lies about 0.9 eV below a gap of about 2.6 eV, with 4 holes between them for every 30 atoms."]}, "run_times": {"this_property": ["HSE06 single point with band energies (30 atoms, 9 k-points, bands at 6 k-points, spin-polarised): 2.1 min on 32 vCPUs (Intel Xeon).", "PBEsol+U single point (30 atoms, 4 k-points, spin-polarised): 13 s on 4 vCPUs (Intel Xeon).", "HSE06 single point (30 atoms, 9 k-points, spin-polarised): 2.0 min on 16 vCPUs (Intel Xeon).", "Together these used 99 vCPU-minutes."]}}